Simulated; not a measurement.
{"formula": "MgSeO4", "space_group": "Cmcm", "property": "effective masses", "method": {"name": "r²SCAN without spin–orbit coupling or phonons, as the bare bands' conductivity masses, averaged over each edge's carriers at 300 K", "program": "The DFT code and BoltzTraP2 26.3.1", "known_error": "In our tests against HSE06 with spin–orbit coupling, r²SCAN's mean masses were 8% off for the electrons of 12 semiconductors and 13% off for the holes of nine, which were mostly too light."}, "notes": ["A carrier's mass is the harmonic mean over directions.", "The distance to the next band is the least at one k-point, among the states within 0.1 eV of the edge.", "Coordinates of k are in the reciprocal axes of the conventional cell.", "The remaining notes are on the crystal's structure and ground state.", "The gap in r²SCAN is typically 20 to 30% too narrow, by our tests."], "values": {"electron_mass_mₑ": 0.53, "electron_masses_by_direction_mₑ": {"along a": 0.4, "along b": 0.6, "along c": 0.65}, "electron_density_of_states_mass_mₑ": 0.53, "effective_density_of_conduction_states_at_300_K_per_cm3": 9.6e+18, "conduction_bottom_at": "Γ", "distance_to_the_next_conduction_band_eV": 1.23, "hole_mass_mₑ": 2.4, "hole_masses_by_direction_mₑ": {"along a": 1.2, "along c": 3.3, "along b": 9.9}, "hole_density_of_states_mass_mₑ": 3.2, "effective_density_of_valence_states_at_300_K_per_cm3": 1.4e+20, "valence_top_at": "zone-boundary point k = (0, 1, 0)", "distance_to_the_next_valence_band_eV": 0.15}, "structure": {"cell": {"a": 5.44, "b": 8.198, "c": 6.503}, "sites": [["Mg", "4a", 0, 0, 0], ["Se", "4c", 0, 0.3517, 0.25], ["O", "8f", 0, 0.2444, 0.0406], ["O", "8g", 0.2472, 0.4717, 0.25]], "relaxed_in": "r²SCAN", "starting_structure": "a calculated one from the Materials Project"}, "ground_state": {"method": "r²SCAN", "program": "dft", "energy_above_hull_meV_per_atom": 0, "magnetic_order": "none"}, "run_times": {"this_property": ["r²SCAN single point with band energies, 2 runs (12 atoms, 60 k-points): 8 s (bands at 69 k-points) and 8 s (bands at 51 k-points) on 4 vCPUs (AMD EPYC).", "r²SCAN single point with band energies, 4 runs (12 atoms, 60 k-points): from 6 s (bands at 320 k-points) to 9 s (bands at 250 k-points) on 16 vCPUs, summing to 30 s.", "BoltzTraP2, band interpolation and Boltzmann transport (12 atoms, 4 bands, 565 irreducible k-points): 21 s on 4 vCPUs (AMD EPYC).", "Together these used 10 vCPU-minutes."]}}